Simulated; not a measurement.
{"formula": "Sn2SbTe", "space_group": "R-3m", "property": "Mössbauer parameters", "of": {"nucleus": "121Sb"}, "method": {"name": "r²SCAN+rVV10", "program": "dft", "known_error": "In our tests its isomer shifts missed 16 measured ones by 0.5 mm/s on average, and its quadrupole couplings missed 83 measured ones of various elements, three of them Sb's, by 10% in the median."}, "notes": ["The parameters are for atoms at rest. Velocities are for the γ ray of 37.13 keV. The coupling is eQVzz, for the ground level's tabulated quadrupole moment Q of −543 mb (Stone, IAEA, INDC(NDS)-0833, 2021).", "The isomer shift is against InSb, from the density at the nucleus by a straight line that is fitted to the measured shifts of 16 sites. In our tests that line put InSb itself at +0.47 mm/s, and not at zero. How well it ranks similar crystals hasn't been tested.", "Spin–orbit coupling is left out, which can move the gradients at and beside Sn, Sb and Te. In our tests it moved some heavy elements' by next to nothing, and Bi's in Bi₂Se₃ by over half."], "caution": "Some of these results are doubtful; see the notes after them.", "values": {"sites": {"Sb": {"isomer_shift_mm_per_s": -0.7, "quadrupole_coupling_mm_per_s": -0.95, "Vzz_1e21_V_per_m2": 2.16, "asymmetry": 0, "Vzz_axis": "along c"}}}, "structure": {"cell": {"a": 4.348, "c": 21.766}, "sites": [["Sn", "6c", 0, 0, 0.2544], ["Sb", "3a", 0, 0, 0], ["Te", "3b", 0, 0, 0.5]], "relaxed_in": "r²SCAN+rVV10", "starting_structure": "a calculated one from the Alexandria database"}, "ground_state": {"method": "r²SCAN+rVV10", "program": "dft", "energy_above_hull_meV_per_atom": 34, "magnetic_order": "none"}, "notes_on_the_results": {"notes": ["At Sb, a coarser mesh of k-points changes the quadrupole coupling by 0.12 mm/s.", "By Löwdin's projections, Sb's valence shell holds 1.63 s and 3.44 p electrons, of which the p orbital along the axis of Vzz holds 1.14 electrons, and the two across it 1.15 each on average. These counts move charge from anions to cations, so they compare only between sites with like neighbours, and to about 0.03 electron. In our tests an imbalance of under 0.2 electron followed the gradient poorly. In a few test crystals an s electron was worth about −19 mm/s of shift, and a p electron +1."]}, "run_times": {"this_property": ["r²SCAN+rVV10 single point with electric field gradients, 2 runs (4 atoms): 5 s (4,000 k-points) and 35 s (8,788 k-points) on 16 vCPUs.", "r²SCAN+rVV10 single point (4 atoms, 2,025 k-points): 39 s on 4 vCPUs (Intel Xeon).", "Together these used 13 vCPU-minutes."]}}